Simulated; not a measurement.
{"formula": "HfTi2Ni", "space_group": "P4/mmm", "property": "optical response and colour of a metal", "method": {"name": "r²SCAN", "program": "dft", "known_error": "In our tests on 21 metals, its reflectance near 633 nm missed the measured one by 4 percentage points in the median, but by 19 to 28 in copper, TiN and AuAl₂, and in an earlier test by 38 in VN."}, "notes": ["The spectrum is that of independent particles, without local fields or spin–orbit coupling. The free electrons' damping isn't calculated, but taken as 0.1 eV. The transitions between bands are smeared by 0.1 eV, and their lifetimes, which would smooth peaks and dips, are left out.", "A reflectance is a flat surface's at normal incidence, and the colour is that of its mirror reflection in daylight. They and ε are means over polarisations. The film is free-standing and has that mean ε, and the sunlight is AM1.5G. The sphere is far smaller than the wavelength, and a value for a range is a mean over photon energy. The dip is the lowest clear local minimum from 390 to 750 nm, and its place is only rough.", "The lowest plasmon is taken as the first energy at which ε₁ rises through zero with an ε₂ under 2, or under 5 if that zero is sharp. The strongest peak of energy loss can lie far higher. Over 8 eV ε₁ often grazes zero, so the plasmon can be many eV wide, and another zero could have counted. Its energy hasn't been tested against measurement."], "values": {"unscreened_plasma_energy_of_free_electrons_eV": 3.62, "least_unscreened_plasma_energy_over_polarisations_eV": 3.18, "polarisation_of_plasmon_and_onset": "across c", "lowest_plasmon_eV": 16.58, "interband_onset_eV": null, "reflectance_percent": {"450 nm": 47, "550 nm": 54, "633 nm": 62, "650 nm": 63}, "permittivity_at_633_nm": {"ε1": -7.8, "ε2": 21}, "dip_in_reflectance": {"wavelength_nm": 470, "reflectance_percent": 46}, "interband_ε2": {"0.5 eV": 115, "0.75 eV": 71, "1 eV": 41, "1.25 eV": 37, "1.5 eV": 30, "2 eV": 20, "3 eV": 16, "5 eV": 8.6}, "plasmonic_quality_−ε1/ε2_at_633_nm": 0.37, "colour_CIELAB": {"L*": 79, "a*": 4, "b*": 8, "C*": 9}, "sunlight_absorbed_by_an_opaque_piece_percent": 38, "daylight_through_a_10_nm_film_percent": 26, "width_of_hyperbolic_range_eV": 0.0, "absorption_of_a_small_sphere_in_water_um2_per_um3": {"400 to 700 nm": 15, "700 to 1350 nm": 4.3}, "mean_interband_ε2_from_800_to_2500_nm": 54}, "structure": {"cell": {"a": 3.047, "c": 7.035}, "sites": [["Hf", "1a", 0, 0, 0], ["Ti", "2h", 0.5, 0.5, 0.2899], ["Ni", "1b", 0, 0, 0.5]], "relaxed_in": "r²SCAN", "starting_structure": "a calculated one from the Alexandria database"}, "ground_state": {"method": "r²SCAN", "program": "dft", "energy_above_hull_meV_per_atom": 101, "magnetic_order": "none"}, "notes_on_the_results": {"notes": ["The free electrons' plasma energy is 3.62 eV (3.8 across c and 3.2 along c). The plasmon is given for light polarised across c, where the crystal conducts best. That polarisation's ε₁ first rises through zero at 2.56 eV, but with an ε₂ of 14 that is too damped to count as a plasmon. The lowest zero that is sharp, or has little loss, is the plasmon at 16.58 eV.", "Up to 8 eV, the mean ε₂ of the transitions between bands has local peaks of 18 at 3.2 eV and 5.1 at 7.1 eV. For light polarised across c, the ε₂ of the transitions between bands is already over 1 at 0.3 eV, the lowest energy that is looked at, so no onset is given. A clear window, in which it stays under 1 just above the plasmon, is looked for only where the plasmon lies under 5 eV.", "At 633 nm, depending on the polarisation, it reflects 64% across c and 59% along c, a contrast of 6 points by the unrounded values.", "The absorption of a small sphere of it in water has no strong, clear peak between 0.5 and 5 eV, but rises to 58 μm² per μm³ by 5 eV. The sphere's plasmon needs ε₁ near −3.5 and a small ε₂.", "From 6.58 eV to 6.72 eV, ε₁ is negative for one polarisation and positive for another, and that is the widest of several such stretches. But to count as hyperbolic it has to be larger in size than ε₂ in both, and no such range is 0.05 eV wide. Within that stretch it comes nearest at 6.64 eV, where ε is −2.8 + 3.2i across c and 0.13 + 4.7i along c."]}, "run_times": {"this_property": ["r²SCAN single point with independent-particle optics (4 atoms, 864 k-points, 432-point k-mesh for the optics, 76 bands, k·p interpolation between the k-points): 50 s on 4 vCPUs (Intel Xeon)."]}}